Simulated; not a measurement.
{"formula": "Ni3Al", "space_group": "Pm-3m", "property": "relaxed structure and ground state", "method": {"name": "MS2", "program": "VASP 6.6.1", "in_general": "The crystal is relaxed with density functional theory in VASP, a plane-wave PAW code, using MS2, a meta-GGA functional, with spin. DFT starts from a learned potential's guess (PET-MAD or PET-OMat) where that lies near the starting structure, and from the starting structure too where the guess goes far. A few collinear magnetic orders are tried wherever a moment survives, and the relaxation keeps the starting symmetry unless such an order lowers it. All this is at 0 K, for perfectly ordered crystals, without zero-point energy, spin–orbit coupling, a Hubbard U or long-range dispersion forces. VASP gives the energies, forces and stresses, and our own optimiser moves the atoms and the cell, with the stress corrected for the finite cutoff. In our tests, runs on one structure settled in states up to 0.17 eV per atom apart, and volumes were up to 8% too small.", "caveats": ["In our tests on magnetic metals, MS2's runs in VASP on one structure settled in states up to 0.17 eV per atom apart."]}, "values": {"volume_Å3_per_atom": 10.9, "density_g_per_cm3": 7.73, "formation_energy_eV_per_atom": -0.433, "band_gap_eV": 0.0, "magnetic_order": "ferromagnetic", "net_spin_moment_μB_per_formula_unit": 1.01, "largest_atomic_spin_moment_μB": 0.41}, "structure": {"cell": {"a": 3.52}, "sites": [["Ni", "3c", 0, 0.5, 0.5], ["Al", "1a", 0, 0, 0]], "relaxed_in": "MS2", "starting_structure": "a calculated one from the Materials Project", "before_relaxation": {"space_group": "Pm-3m", "cell": {"a": 3.523}, "sites": [["Ni", "3c", 0, 0.5, 0.5], ["Al", "1a", 0, 0, 0]]}}, "notes_on_the_results": {"notes": ["Relaxed Ni₃Al: space group Pm-3m, 4 atoms in the primitive cell, 10.90 Å³ per atom, 7.73 g/cm³", "Neighbours: Ni has 8 Ni at 2.49 Å and 4 Al at 2.49 Å [cuboctahedron]. Al has 12 Ni at 2.49 Å [cuboctahedron]. The shortest Al–Al distance is 3.52 Å.", "Formation energy: −0.433 eV per atom, from ferromagnetic fcc Ni (space group Fm-3m) and fcc Al (space group Fm-3m).", "Magnetism: ferromagnetic, with a net moment of 1.01 μB per formula unit (μ₀M = 0.270 T). The moments within atomic spheres, whose radii are about 0.4 of each atom's shortest bond and so grow with it, are Ni 0.41, Al −0.04 μB.", "This is the lowest state found from eight collinear starts. On the structure relaxed from parallel spins, rougher runs with fewer k-points give the states these energies in meV per Ni, by the share of Ni–Ni pairs that are opposed: parallel, 0; 1/4 at 2.49 Å and half at 3.52 Å, +29; 1/3 at 3.52 Å (0.3 μB on only 1/3 of the Ni), +39; 1/3 at 3.52 Å (0.4 μB on only 1/3 of the Ni), +40. With each relaxed and with the full k-points, the best other state of short period lies 39 meV per Ni higher. An order that turns over less often, as with two layers up and two down, or unevenly, as with one spin in four, lies closer to parallel spins, at +29 meV per Ni in the rougher runs, but isn't counted as the best other state. The list leaves out the state without moments, which lies at +42.", "Band gap (MS2): none, so it is a metal. The density of states at the Fermi level, averaged over about 0.1 eV, is 0.34 per eV per atom. Its spin polarisation is 44%, in favour of the minority spin."]}, "run_times": {"this_calculation": ["VASP, MS2 single point, 11 runs (light settings): from 40 s (4 atoms, 9×9×9 k-mesh) to 20 min (8 atoms, 432 k-points, spin-polarised) on 4 vCPUs (AMD EPYC), summing to 69 min.", "VASP, MS2 single point, 2 runs (spin-polarised): 14 min (8 atoms, 512 k-points) and 14 min (16 atoms, 256 k-points, light settings) on 16 vCPUs (AMD EPYC).", "The learned potential PET-OMat, finite-difference Hessian to precondition DFT's relaxation, 3 runs: from 11 s to 13 s (both of those: 4 atoms) on 4 vCPUs (AMD EPYC), summing to 36 s.", "VASP, MS2 relaxation (4 atoms, 500 k-points, spin-polarised, 3 steps): 8.4 min on 4 vCPUs (AMD EPYC).", "VASP, MS2 relaxation, 2 runs (spin-polarised, 3 steps): 8.6 min (4 atoms, 2,916 k-points) and 28 min (8 atoms, 512 k-points) on 16 vCPUs (AMD EPYC).", "VASP, MS2 single point with band energies (4 atoms, 2,916 k-points, bands at 118 k-points, spin-polarised): 5.8 min on 16 vCPUs (AMD EPYC).", "Together these used 24 vCPU-hours."]}}